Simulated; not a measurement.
{"formula": "CsAuSiH6", "space_group": "P1", "property": "orbital make-up of the electronic states", "method": {"name": "r²SCAN, with Löwdin's projections of the states", "program": "our DFT code", "known_error": "In our tests on 61 crystals, our DFT code and VASP agreed within 0.05 eV on a centre and 1 point on a share nine times in ten, but another choice of orbitals often changes a share by 10 to 60% of itself, and typically moves a centre by 0.1 eV, or by 0.3 for an early metal's d and 0.7 for a metal's p."}, "notes": ["Our DFT code projects the states on free atoms' orbitals, made orthogonal by Löwdin's method, and our own script averages over energy, so counts and shares are approximate.", "A shell's centre is the mean energy of the middle 80% of its filled states, over all its element's atoms, and its marks are the means around their 10% and 90% points. Its count includes its share of the bonds, so a formally empty shell has one too.", "Energies are from the valence-band top, and states are counted down to −12 eV, or −17 for Cs 5p and Si 3p. A shell may have gaps between its marks, so its centre is a mean and needn't be a level. Weight in a distant band can pull a mark far out, and the centre too.", "The shares of the highest filled and the lowest empty state are means over any states that are degenerate with them. Those within 0.3 eV can differ, since a flatter band nearby can outweigh that state.", "The empty d shell of Cs isn't projected on, so the other atoms' shares take in part of that weight.", "These states are calculated without spin–orbit coupling, which would split Au 5d and Cs 5p.", "The remaining notes are on the crystal's structure and ground state.", "The gap in r²SCAN is typically 20 to 30% too narrow, by our tests.", "With spin–orbit coupling a gap in r²SCAN is usually too narrow, so it needn't be nearer the real one than the gap without."], "caution": "Some of these results are doubtful; see the notes after them.", "values": {"filled_shells": {"Cs 5p": {"electrons_per_atom": 6.0, "centre_eV": -7.17, "lower_mark_eV": -7.3, "upper_mark_eV": -6.8}, "Au 5d": {"electrons_per_atom": 9.7, "centre_eV": -1.14, "lower_mark_eV": -3.1, "upper_mark_eV": -0.6}, "Si 3p": {"electrons_per_atom": 2.4, "centre_eV": -3.16, "lower_mark_eV": -3.7, "upper_mark_eV": -2.8}, "H 1s": {"electrons_per_atom": 1.2, "centre_eV": -2.89, "lower_mark_eV": -7.4, "upper_mark_eV": -0.2}}, "shares_within_0.3_eV_of_the_valence_band_top_percent": {"H 1s": 45, "Au 5d": 23, "Si 3p": 1, "the rest": 31}, "shares_within_0.3_eV_of_the_conduction_band_bottom_percent": {"Si 3p": 10, "H 1s": 7, "the rest": 82}, "shares_of_the_highest_filled_state_percent": {"H 1s": 62, "Au 5d": 15, "Si 3p": 1, "the rest": 23}, "shares_of_the_lowest_empty_state_percent": {"H 1s": 5, "Si 3p": 4, "the rest": 91}}, "structure": {"cell": {"a": 4.723, "b": 5.08, "c": 6.897, "alpha": 100.78, "beta": 108.44, "gamma": 89.2}, "sites": [["Cs", "1a", 0, 0, 0], ["Au", "1a", 0.6486, 0.6782, 0.2813], ["Si", "1a", 0.2393, 0.4104, 0.6235], ["H", "1a", 0.1376, 0.3662, 0.3942], ["H", "1a", 0.4151, 0.6693, 0.7084], ["H", "1a", 0.4267, 0.1883, 0.6943], ["H", "1a", 0.4655, 0.4562, 0.0735], ["H", "1a", 0.8305, 0.9056, 0.4839], ["H", "1a", 0.9806, 0.4213, 0.7025]], "relaxed_in": "r²SCAN", "starting_structure": "a calculated one from the Alexandria database"}, "ground_state": {"method": "r²SCAN", "program": "our DFT code", "energy_above_hull_meV_per_atom": 44, "magnetic_order": "none"}, "notes_on_the_results": {"notes": ["The highest energy at which Cs 5p holds most of the states is −6.93 eV, and the next band begins 2.25 eV above that.", "The rest of the states lies in shells that aren't named, such as most elements' outer s, or in no orbital, as between the atoms. At the conduction-band bottom it is so large that the named shells are a poor description. Most metals' empty p shells aren't projected on, so their neighbours' counts and shares take in part of that weight."]}, "run_times": {"this_property": ["Our DFT code, r²SCAN single point with density of states (9 atoms, 120 k-points, 1,287-point k-mesh for the density of states): 34 s on 16 vCPUs (Intel Xeon)."]}}